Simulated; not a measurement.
{"formula": "K4RaU3O12", "space_group": "R-3m", "property": "refractive index and optical absorption", "method": {"name": "r²SCAN by independent particles, moved to HSE06's gap, without excitons, local fields, phonons or spin–orbit coupling", "program": "dft", "known_error": "In our tests on 54 crystals with direct gaps over 1.2 eV, it missed the refractive index measured below the gap by 3% on average, while Abbe numbers were about a quarter too high, and absorption near the edge was often only half the measured."}, "notes": ["With an empty 5f shell, the real absorption can begin far under HSE06's gap. UO₃'s begins about 1 eV under it (Wei et al., Chem. Sci. 16, 6744, 2025), and uranyl salts absorb from 2.5 eV (Skrodzki et al., Sci. Rep. 8, 11629, 2018), though our HSE06 gives UO₂F₂ a gap of 5.0 eV. If p, d or f levels of uranium form a band edge, spin–orbit coupling mixes them, which can brighten a weak or forbidden transition, though not one that parity forbids. r²SCAN misplaces the f levels of uranium, so the transitions from or to them are unreliable.", "The onsets share the error of HSE06's gap. In our three tests on gaps that end in an empty f level, HSE06 without spin–orbit coupling lay 0 to 1.1 eV above the measured optical gap.", "The remaining notes are on the crystal's structure and ground state.", "Nearly all the compounds of Ra from which the hull is built are copies of like elements' compounds, so a missing competing phase is likelier than usual.", "Where empty 5f levels set the gap, that in r²SCAN can be far narrower than a hybrid functional's, and we haven't tested it against measurement.", "With spin–orbit coupling a gap in r²SCAN is usually too narrow, so it needn't be nearer the real one than the gap without."], "caution": "Some of these results are doubtful; see the notes after them.", "structure": {"cell": {"a": 12.35, "c": 7.775}, "sites": [["K", "3a", 0, 0, 0], ["K", "9d", 0.5, 0, 0.5], ["Ra", "3b", 0, 0, 0.5], ["U", "9e", 0.5, 0, 0], ["O", "18g", 0.249, 0, 0.5], ["O", "18h", 0.0916, 0.9084, 0.2041]], "relaxed_in": "r²SCAN", "starting_structure": "a guess, made by putting other elements into another crystal's structure, with its cell estimated from like compounds, by learned potentials and a fit to DFT's volumes"}, "values": {"refractive_index_at_long_wavelengths": 1.91, "electronic_permittivity": 3.65, "refractive_index_at_589_nm": 1.96, "refractive_index_at_589_nm_by_polarisation": {"across c": 1.97, "along c": 1.94}, "birefringence_at_long_wavelengths": 0.023, "birefringence_at_589_nm": 0.024, "abbe_number": 26, "onset_of_direct_absorption_at_1_per_μm_eV": 4.29, "onset_above_band_gap_eV": 0.28, "onset_of_direct_absorption_at_10_per_μm_eV": 4.46, "direct_absorption_at_589_nm_per_μm": 0, "efficiency_of_an_ideal_solar_cell_0.5_μm_thick_by_direct_absorption_percent": 0.0}, "ground_state": {"method": "r²SCAN", "program": "dft", "energy_above_hull_meV_per_atom": 4, "magnetic_order": "none"}, "notes_on_the_results": {"notes": ["Every transition is moved up by 1.64 eV, which makes the least direct gap 4.04 eV, as in HSE06. The band gap in HSE06 is 4.01 eV, and without phonons nothing is absorbed between the two.", "The transition across r²SCAN's least direct gap, at Γ, is forbidden or nearly so: its Kane energy 2|p|²/m is under 0.01 eV. No transition at that point up to 3.0 eV higher has a mean Kane energy of 1 eV.", "The polarisations' onsets lie close together: their spread, from where one reaches 1 per μm to where all do, is 0.03 eV.", "Up to 11 eV, the mean ε₂, smoothed by 0.1 eV, has 5 peaks, of which the lowest in energy and the most prominent are 3.1 at 5.0 eV, 2.8 at 6.8 eV, 3.0 at 8.5 eV and 4.6 at 10.1 eV.", "Spin–orbit coupling, which is left out, narrows the least direct gap by 0.76 eV, and may move the onsets by as much."]}, "run_times": {"this_property": ["HSE06 single point with band energies (20 atoms, 3×3×3 k-mesh, bands at 3 k-points): 1.8 min on 32 vCPUs (Intel Xeon).", "r²SCAN single point with independent-particle optics, 2 runs (20 atoms, 4×4×4 k-mesh): 48 s (1 k-point for the optics, 72 empty bands) and 15 min (110 empty bands, k·p interpolation between the k-points) on 4 vCPUs (Intel Xeon).", "Together these used 2.0 vCPU-hours."]}}